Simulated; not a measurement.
{"formula": "Li2B24C", "space_group": "P-4n2", "property": "optical response and colour of a metal", "method": {"name": "r²SCAN", "program": "dft", "known_error": "In our tests on 21 metals, its reflectance near 633 nm missed the measured one by 4 percentage points in the median, but by 19 to 28 in copper, TiN and AuAl₂, and in an earlier test by 38 in VN."}, "notes": ["The spectrum is that of independent particles, without local fields or spin–orbit coupling. The free electrons' damping isn't calculated, but taken as 0.1 eV. The transitions between bands are smeared by 0.1 eV, and their lifetimes, which would smooth peaks and dips, are left out.", "A reflectance is a flat surface's at normal incidence, and the colour is that of its mirror reflection in daylight. They and ε are means over polarisations. The film is free-standing and has that mean ε, and the sunlight is AM1.5G. The sphere is far smaller than the wavelength, and a value for a range is a mean over photon energy. The dip is the lowest clear local minimum from 390 to 750 nm, and its place is only rough.", "The lowest plasmon is taken as the first energy at which ε₁ rises through zero with an ε₂ under 2, or under 5 if that zero is sharp."], "structure": {"cell": {"a": 8.862, "c": 4.988}, "sites": [["Li", "2a", 0, 0, 0], ["Li", "2c", 0, 0.5, 0.25], ["B", "8i", 0.0774, 0.2377, 0.9168], ["B", "8i", 0.0794, 0.3282, 0.5966], ["B", "8i", 0.0886, 0.7714, 0.0856], ["B", "8i", 0.0942, 0.6863, 0.4115], ["B", "8i", 0.1174, 0.1272, 0.6209], ["B", "8i", 0.2373, 0.2498, 0.4236], ["C", "2b", 0, 0, 0.5]], "relaxed_in": "r²SCAN", "starting_structure": "a guess, made by putting other elements into another crystal's structure, and relaxing or resizing it with learned potentials"}, "values": {"unscreened_plasma_energy_of_free_electrons_eV": 2.51, "least_unscreened_plasma_energy_over_polarisations_eV": 1.78, "polarisation_of_plasmon_and_onset": "along c", "lowest_plasmon_eV": null, "interband_onset_eV": null, "reflectance_percent": {"450 nm": 16, "550 nm": 17, "633 nm": 23, "650 nm": 24}, "permittivity_at_633_nm": {"ε1": 3.5, "ε2": 2.6}, "dip_in_reflectance": {"wavelength_nm": 490, "reflectance_percent": 15}, "interband_ε2": {"0.5 eV": 29, "0.75 eV": 14, "1 eV": 7.9, "1.25 eV": 4.8, "1.5 eV": 3.5, "2 eV": 2.5, "3 eV": 1.1, "5 eV": 6.2}, "colour_CIELAB": {"L*": 49, "a*": 7, "b*": 4, "C*": 8}, "sunlight_absorbed_by_an_opaque_piece_percent": 68, "daylight_through_a_10_nm_film_percent": 76, "width_of_hyperbolic_range_eV": 0.12, "absorption_of_a_small_sphere_in_water_um2_per_um3": {"400 to 700 nm": 9.8, "700 to 1350 nm": 14}, "mean_interband_ε2_from_800_to_2500_nm": 9.9}, "ground_state": {"method": "r²SCAN", "program": "dft", "energy_above_hull_meV_per_atom": 14, "magnetic_order": "none"}, "notes_on_the_results": {"notes": ["The free electrons' plasma energy is 2.51 eV (1.8 across c and 3.5 along c). The plasmon is given for light polarised along c, where the crystal conducts best. That polarisation's ε₁ first rises through zero at 2.05 eV, but with an ε₂ of 2.3 that is too damped to count as a plasmon. With such a loss a zero counts only if its width is under a fifth of its energy, and this one's width is 0.76 eV. That polarisation has no plasmon up to 21 eV.", "Up to 8 eV, the mean ε₂ of the transitions between bands has a local peak of 12 at 5.8 eV. For light polarised along c, the ε₂ of the transitions between bands is already over 1 at 0.3 eV, the lowest energy that is looked at, so no onset is given. But it falls under 1 higher up. Counting only energies below 5 eV, it stays there longest from 2.55 eV, and that stretch ends at 4.08 eV.", "At 633 nm, by axis, ε is 5.5 + 2.6i across c and −0.69 + 2.5i along c. Depending on the polarisation, it reflects 19% across c and 30% along c, a contrast of 10 points by the unrounded values.", "Between 0.5 and 5 eV, a small sphere of it in water absorbs with its most prominent peak at 1.65 eV, where its cross-section for each volume is 21 μm² per μm³ and ε is −3.2 + 3.7i for the polarisation that absorbs most. The sphere's plasmon needs ε₁ near −3.5 and a small ε₂.", "From 1.49 eV to 1.61 eV the crystal is hyperbolic: ε₁ is negative for one polarisation and positive for another, and in both larger in size than ε₂. The loss matters least at 1.55 eV, where ε is 3.8 + 3.2i across c and −4.6 + 3.9i along c. Its lower end is set by the positive ε₁, and just beyond it ε is 3.5 + 3.5i across c. Its upper end is set by the negative ε₁, and just beyond it ε is −3.6 + 3.7i along c.", "The remaining notes are on the crystal's structure and ground state.", "The ground state's Fermi level lies about 0.7 eV below a gap of about 2.8 eV, with 4 holes between them for every 54 atoms."]}, "run_times": {"this_property": ["r²SCAN single point with independent-particle optics (54 atoms, 160 k-points, 80-point k-mesh for the optics, 231 bands, k·p interpolation between the k-points): 1.8 min on 16 vCPUs (Intel Xeon)."]}}